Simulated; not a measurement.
{"formula": "La3ScNi8", "space_group": "R3m", "property": "plasma frequency and Fermi velocity", "method": {"name": "r²SCAN", "program": "The DFT code and BoltzTraP2 26.3.1", "known_error": "In our tests on 28 metals, its plasma frequencies missed the measured ones by 13% in the median and were mostly too high, most of all in the magnets Fe and FeSn, at 1.7 and 2.6 times the measured."}, "notes": ["BoltzTraP2 interpolated the bands from 290 irreducible k-points. The sums over the Fermi surface are at 300 K, without spin–orbit coupling. The plasma frequency is Drude's, unscreened. All electrons are taken to have one mean free path λ, which isn't calculated. Correlations that make electrons heavier are left out."], "structure": {"cell": {"a": 5.082, "c": 25.049}, "sites": [["La", "3a", 0, 0, 0], ["La", "3a", 0, 0, 0.126], ["La", "3a", 0, 0, 0.5055], ["Sc", "3a", 0, 0, 0.6285], ["Ni", "3a", 0, 0, 0.3139], ["Ni", "3a", 0, 0, 0.8148], ["Ni", "9b", 0.1665, 0.8335, 0.9012], ["Ni", "9b", 0.1689, 0.8311, 0.395]], "relaxed_in": "r²SCAN", "starting_structure": "a calculated one from the Alexandria database"}, "values": {"plasma_frequency_eV": 2.72, "rms_fermi_velocity_1e5_m_per_s": 3.0, "resistivity_times_mean_free_path_1e-16_ohm_m2": 21.0, "lowest_plasma_frequency_eV": 2.46, "highest_plasma_frequency_eV": 2.84, "resistivity_times_mean_free_path_along_best_axis_1e-16_ohm_m2": 19.5, "resistivity_times_mean_free_path_along_worst_axis_1e-16_ohm_m2": 24.6}, "ground_state": {"method": "r²SCAN", "program": "dft", "energy_above_hull_meV_per_atom": 41, "magnetic_order": "none"}, "notes_on_the_results": {"notes": ["The plasma frequency is 2.84 eV in the ab plane and 2.46 along c, with a root mean square of 2.72. On their own k-mesh, these sums have 0.49 states per eV and atom at the Fermi level.", "The resistivity times λ is 19.5 × 10⁻¹⁶ Ω m² in the ab plane and 24.6 along c, with a harmonic mean of 21.0."]}, "run_times": {"this_property": ["r²SCAN single point with band energies (12 atoms, 256 k-points, bands at 58 k-points): 94 s on 4 vCPUs (Intel Xeon).", "r²SCAN single point with band energies, 4 runs (12 atoms, 256 k-points): from 14 s (bands at 132 k-points) to 66 s (bands at 290 k-points) on 16 vCPUs, summing to 3.4 min.", "BoltzTraP2, band interpolation and Boltzmann transport, 3 runs (12 atoms, 11 bands): from 4 s (58 irreducible k-points) to 6 s (290 irreducible k-points) on 4 vCPUs (AMD EPYC), summing to 14 s.", "Together these used 61 vCPU-minutes."]}}